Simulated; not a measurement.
{"formula": "KNO2", "space_group": "P2_1/c", "property": "effective masses", "method": {"name": "r²SCAN without spin–orbit coupling or phonons, as the bare bands' conductivity masses, averaged over each edge's carriers at 300 K", "program": "The DFT code and BoltzTraP2 26.3.1"}, "notes": ["A carrier's mass is the harmonic mean over directions.", "The distance to the next band is the least at one k-point, among the states within 0.1 eV of the edge.", "Coordinates of k are in the reciprocal axes of the conventional cell.", "The remaining notes are on the crystal's structure and ground state.", "The gap in r²SCAN is typically 20 to 30% too narrow, by our tests."], "caution": "Some of these results are doubtful; see the notes after them.", "structure": {"cell": {"a": 4.384, "b": 9.725, "c": 6.925, "beta": 107.47}, "sites": [["K", "4e", 0.0842, 0.1384, 0.285], ["N", "4e", 0.4275, 0.5909, 0.6806], ["O", "4e", 0.2965, 0.0888, 0.6953], ["O", "4e", 0.3461, 0.7029, 0.5892]], "relaxed_in": "r²SCAN", "starting_structure": "a calculated one from the Materials Project"}, "values": {"electron_mass_mₑ": 7.3, "electron_masses_by_direction_mₑ": {"at 5° from a": 3.8, "at 5° from the normal to the ab plane": 11, "along b": 17}, "electron_density_of_states_mass_mₑ": 9.6, "effective_density_of_conduction_states_at_300_K_per_cm3": 7.5e+20, "conduction_bottom_at": "near k = (0.07, 0, 0.36)", "distance_to_the_next_conduction_band_eV": 0.0, "hole_mass_mₑ": 22, "hole_masses_by_direction_mₑ": {"at 9° from [10−1]": 18, "along b": 22, "at 18° from [101]": 26}, "hole_density_of_states_mass_mₑ": 21, "effective_density_of_valence_states_at_300_K_per_cm3": 2.5e+21, "valence_top_at": "zone-boundary point k = (0.5, 0.5, 0)", "distance_to_the_next_valence_band_eV": 0.0}, "ground_state": {"method": "r²SCAN", "program": "dft", "energy_above_hull_meV_per_atom": 16, "magnetic_order": "none"}, "notes_on_the_results": {"notes": ["Two bands meet at the valence top."], "on_the_method": {"known_error": "We have no test on bands as narrow as its electrons' and holes', whose masses depend strongly on the functional, and whose real carriers often hop as small polarons."}}, "run_times": {"this_property": ["r²SCAN single point with band energies, 5 runs (16 atoms, 40 k-points): from 5 s (bands at 41 k-points) to 18 s (bands at 285 k-points) on 16 vCPUs (AMD EPYC), summing to 65 s.", "r²SCAN single point with band energies (16 atoms, 40 k-points, bands at 2 k-points): 11 s on 4 vCPUs (AMD EPYC).", "BoltzTraP2, band interpolation and Boltzmann transport (16 atoms, 8 bands, 354 irreducible k-points): 6 s on 4 vCPUs (Intel Xeon).", "Together these used 18 vCPU-minutes."]}}